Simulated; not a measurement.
{"material": "amorphous Si₈₂B₁₈ oxynitride with 82% N", "nominal_atomic_percent": {"B": 7.64, "N": 47.17, "O": 10.36, "Si": 34.83}, "how_its_cells_were_made": "The learned potential PET-MAD-S 1.6 cooled 6 melts of about 100 atoms (starting temperature 3800 to 4200 K) at 110 K/ps, with its pressure corrected to DFT's, to 45% of their starting temperature, and then to 300 K in a few ps. VASP, in r²SCAN+rVV10 without spin, then relaxed each glass's atoms and volume at 0 K. Springs kept the hot anions from pairing. So fast a quench leaves more disorder than a real glass has, and the composition may really crystallise or unmix.", "caution": "Some of these results are doubtful; see the notes after them.", "cell": "Number 2 of 6. One cell's values scatter about the glass's.", "atoms_in_the_cell": {"B": 7, "N": 47, "O": 10, "Si": 35}, "structure": {"method": "A learned potential's quench, last relaxed in r²SCAN+rVV10 by our DFT code.", "cubic_cell_side_angstrom": 10.275, "positions_angstrom": {"B": [[2.61, 8.25, 8.84], [3.07, 9.88, 2.17], [4.44, 0.64, 8.2], [2.92, 0.01, 10.11], [9.96, 8.1, 1.33], [4.38, 8.06, 4.9], [4.21, 8.33, 0.56]], "N": [[7.02, 3.57, 6.69], [0.79, 3.08, 2.69], [9.17, 3.82, 8.49], [2.44, 9.98, 3.48], [8.58, 1.35, 0.12], [2.32, 5.13, 1.52], [6.36, 5.64, 4.89], [4.91, 1.76, 7.38], [7.45, 9.25, 2.77], [10.12, 8.94, 0.09], [5.03, 4.87, 0.79], [10.05, 0.36, 2.12], [2.15, 2.82, 7.32], [4.37, 9.31, 5.67], [9.73, 6.63, 8.9], [3.44, 7.0, 5.42], [1.85, 9.65, 6.1], [6.61, 6.5, 2.23], [9.93, 3.47, 5.71], [7.35, 5.25, 10.13], [2.5, 0.5, 1.15], [9.88, 9.97, 4.47], [7.71, 8.94, 8.85], [5.42, 7.69, 10.25], [5.29, 8.0, 3.85], [9.6, 9.21, 7.36], [8.47, 7.23, 4.27], [8.07, 1.41, 7.77], [0.64, 7.59, 5.42], [3.48, 1.7, 5.05], [3.62, 2.82, 2.4], [0.43, 8.06, 2.61], [2.16, 2.94, 0.01], [1.96, 7.65, 7.85], [4.35, 4.21, 6.08], [0.03, 4.81, 0.54], [6.36, 2.59, 9.45], [4.15, 8.96, 1.8], [4.18, 5.37, 3.45], [0.14, 5.4, 3.53], [5.31, 9.72, 8.23], [6.75, 2.75, 1.58], [0.4, 1.28, 9.21], [3.18, 0.78, 8.93], [3.12, 8.8, 9.94], [6.12, 10.26, 0.67], [5.84, 3.01, 4.16]], "O": [[5.14, 0.6, 3.23], [7.1, 10.0, 6.18], [8.47, 5.75, 6.54], [8.38, 3.84, 3.55], [2.12, 5.5, 9.11], [8.83, 7.32, 1.38], [7.89, 1.39, 3.66], [2.09, 4.41, 5.06], [6.5, 7.65, 6.54], [0.88, 5.34, 6.99]], "Si": [[3.06, 0.04, 5.1], [2.15, 2.26, 1.66], [8.09, 10.03, 7.49], [1.71, 4.57, 0.04], [3.84, 4.52, 2.02], [9.04, 5.16, 9.69], [7.84, 7.57, 2.7], [5.95, 4.11, 5.47], [9.96, 0.38, 0.39], [5.77, 9.15, 6.62], [1.94, 1.99, 8.85], [6.54, 2.31, 7.77], [8.68, 0.1, 3.25], [6.91, 1.46, 0.44], [10.17, 7.0, 4.0], [8.65, 4.13, 6.82], [5.7, 9.49, 2.54], [7.49, 6.67, 5.61], [0.76, 9.69, 3.17], [4.51, 2.05, 3.68], [7.22, 2.78, 3.19], [2.16, 7.91, 6.11], [1.2, 3.91, 6.33], [6.11, 6.25, 0.63], [9.15, 2.09, 8.95], [6.34, 3.86, 0.31], [5.56, 6.35, 3.54], [0.99, 6.28, 8.25], [9.32, 8.33, 8.92], [0.17, 9.24, 5.88], [6.2, 9.14, 9.62], [3.72, 2.65, 6.49], [3.47, 5.28, 5.02], [9.95, 3.75, 3.97], [0.76, 4.76, 2.12]]}}, "density": {"method": "The volume that VASP's r²SCAN+rVV10 gave after the learned potential's quench.", "known_error": "It was 4% from the measured density (root mean square) in 45 oxide glasses and dense films.", "g_per_cm3": 2.87}, "thermal_conductivity": {"method": "Calculated by the harmonic theory of Allen and Feldman, in r²SCAN+rVV10 without spin, by our plane-wave PAW DFT code. That relaxed the cell's atoms again at its volume, to 0.003 eV/Å, and found its force constants by perturbation theory, at 500 eV and Γ. They were interpolated to 4×4×4 wavevectors, with the long-ranged forces of the Born charges. A mode's diffusivity sums its couplings to the others by the heat flux, and we gave that sum's delta function a Gaussian's standard deviation of 2 meV, which is four spacings of the lower half of the modes. The modes have Bose–Einstein statistics, and the structure is frozen at every temperature. Anharmonicity, the long free paths of sound waves, any electrons' heat and a film's interfaces are left out.", "known_error": "It usually reads low, and it failed its check on films. For about 55 bulk oxide glasses at room temperature, it gave a median 0.8 of the measured value, and 0.65 to 1.1 for eight in ten. About a quarter of those were measured as diffusivities, which we multiplied by our own heat capacities. For 19 oxide and nitride films the median was 0.8 too, but that range was 0.5 to 1.6, and it predicted the changes between one laboratory's films no better than assuming none. In–Zn and In–Ga–Zn oxides read 0.45 to 0.75, and no oxide of Hf or Zr could be checked. Other temperatures are nearly unchecked, and the cold values can be much lower still, as Si₃N₄'s was at 100 K.", "cautions": ["Some of these results are doubtful; see the notes after them."], "at_300_k_w_per_m_k": 1.37, "along_x_y_and_z_at_300_k_w_per_m_k": [1.37, 1.3, 1.43], "by_temperature_w_per_m_k": {"100 K": 0.481, "150 K": 0.792, "200 K": 1.04, "250 K": 1.23, "300 K": 1.37, "400 K": 1.56, "500 K": 1.68, "600 K": 1.76}, "notes_on_the_results": {"cautions": ["In this cell, halving or doubling the Gaussian changes the value at 100 K by 17%."]}}, "dielectric_response": {"method": "Perturbation theory in r²SCAN+rVV10 by our DFT code, on a shifted 2×2×2 mesh, with the ions' part from the harmonic modes at Γ. One soft mode can dominate that part in a cell.", "known_error": "These weren't themselves checked against measurements. In 356 oxide cells both constants were a median 2% above those of a method in VASP, whose static constant erred by about 25% against measured oxides. That one was 1.6 to 1.8 times too high for five of nine films with much La or Zr, and only 0.4 to 0.6 of the four highest measured constants, those of Nb₂O₅, SrTa₂O₆, LaLuO₃ and a bismuth borate.", "electronic_dielectric_constant": 3.72, "static_dielectric_constant": 8.02, "mean_born_charges_e": {"B": 2.06, "N": -2.35, "O": -1.95, "Si": 3.3}}, "notes_on_the_results": {"caution": ["In this cell, as last relaxed in r²SCAN+rVV10 by our DFT code, boron has only two neighbours within 2 Å at 1 of 7 sites. The learned potential's fast quench often leaves such atoms, which a real glass needn't have. In r²SCAN+rVV10, cells with them typically have a harmonic mode at 1,800 to 2,100 cm⁻¹, which cells without them lack."]}, "run_times": ["r²SCAN+rVV10 relaxation, perturbation theory with a field and Allen–Feldman sums in our DFT code (99 atoms): 331 s on 16 vCPUs (AMD EPYC)."]}